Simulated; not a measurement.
{"material": "amorphous Hf₂P₂O₉ on GaN", "family": "amorphous insulators on GaN and silicon carbide", "design": {"channel": "GaN", "host": "P", "guest": "Hf", "share": 0.5, "nitrogen": 0}, "what": "one periodic stack of amorphous Hf₂P₂O₉ and GaN(0001), with two interfaces", "formula": "Ga120Hf16H18N120O81P16", "method": "Quenched from the melt with the learned potential PET-MAD, and partly relaxed in r²SCAN with the channel's inner planes held. The barriers use this stack's line-up, HSE06 edges for the channel, and dielectric-dependent PBE0 edges for the vibrating glass. The channel is two mirrored halves, whose backs are capped with hydrogen and face each other across a gap.", "check_against_measurements": {"summary": "Barriers for holes were compared with 18 photoemission values from three groups, mostly of simple oxides on GaN. A change of insulator within one group's values was 0.63 eV off, against 1.03 eV for predicting no change, but among the metal oxides alone it was hardly better than predicting no change. Barriers for electrons failed the same check (1.6 eV off, no better than no change), and oxynitrides, the interface's own dipole and the other properties are unchecked.", "properties": {"barrier for holes": {"bar": "missed, with an error in a change of 0.63 eV, where 0.5 was allowed and predicting no change gives 1.03", "least_change_taken_as_resolved": "0.65 eV"}}, "failed": {"barrier for electrons": "an error in a change of 1.63 eV, against a bar of 0.50 and 1.60 for predicting no change"}}, "known_limit": "Against 12 measured cases on GaN and SiC, ten of this method's conduction edges were within about 0.8 eV, as often high as low. MgO's was about 3 eV too low, and that of an oxide of Al and Ti 1.5 eV too high. So a change in the barrier for electrons between insulators was no better than predicting none.", "caveats": ["By our own rule, a cell is partly crystallised if its cations' strongest Bragg peak is over half a perfect crystal's. Glassy ones have 0.15 to 0.4 of it, and some lie between.", "The hybrid's gaps of these glasses can miss those of real films by about 2 eV either way. Silica's is 9.9 eV against a measured 8.9 (Afanas'ev and Stesmans, 2000), and MgO's barriers on GaN are 2.3 eV for holes and 0.1 for electrons, against a measured 1.2 and 2.8 (Supardan and colleagues, 2019)."], "against_photoemission": "This very pair wasn't compared. In the check's HfO₂ on GaN, the barrier for holes is 0.31 eV above the median of 2 series of measurements (whose values span 1.3 eV). This design may miss by another amount.", "quench_ps": 13.8, "partly_crystallised": false, "strongest_bragg_peak_of_the_cations": 0.249, "barriers_ev": {"electrons": 3.939, "holes": 1.227}, "r2scan_gap_at_one_k_point_ev": 1.558, "largest_force_left_ev_angstrom": 0.331, "structure_from_learned_potential": {"lattice_angstrom": [[9.567, 5.524, 0.0], [-9.567, 5.524, 0.0], [0.0, 0.0, 47.231]], "sites_fractional": [["Ga", 0.9966, 0.5019, 0.5969], ["Ga", 0.1688, 0.8352, 0.5931], ["Ga", 0.0061, 0.0002, 0.5924], ["Ga", 0.166, 0.333, 0.595], ["Ga", 0.3325, 0.6672, 0.5945], ["Ga", 0.337, 0.1772, 0.594], ["Ga", 0.4971, 0.4963, 0.5943], ["Ga", 0.6618, 0.8294, 0.5934], ["Ga", 0.4984, 0.0003, 0.5949], ["Ga", 0.6644, 0.3292, 0.5949], ["Ga", 0.824, 0.6642, 0.595], ["Ga", 0.8344, 0.1672, 0.5878], ["N", 0.1619, 0.6647, 0.5812], ["N", 0.3342, 0.0052, 0.581], ["N", 0.1653, 0.168, 0.5792], ["N", 0.3314, 0.4999, 0.581], ["N", 0.4992, 0.8351, 0.5803], ["N", 0.5066, 0.3375, 0.5794], ["N", 0.6631, 0.6658, 0.5792], ["N", 0.8349, 0.9985, 0.5818], ["N", 0.6658, 0.1624, 0.5794], ["N", 0.8312, 0.5, 0.5822], ["N", 0.9965, 0.8278, 0.581], ["N", 0.9985, 0.3378, 0.5812], ["Ga", 0.1657, 0.6659, 0.5395], ["Ga", 0.3338, 0.0014, 0.5394], ["Ga", 0.1672, 0.1675, 0.5387], ["Ga", 0.3338, 0.5002, 0.5396], ["Ga", 0.4997, 0.8336, 0.5392], ["Ga", 0.5012, 0.3345, 0.5389], ["Ga", 0.6661, 0.6657, 0.5388], ["Ga", 0.8334, 0.9982, 0.5386], ["Ga", 0.6648, 0.1661, 0.5383], ["Ga", 0.8331, 0.5, 0.5402], ["Ga", 0.9991, 0.8315, 0.5392], ["Ga", 0.0019, 0.3361, 0.5389], ["N", 0.0, 0.5, 0.5255], ["N", 0.1667, 0.8333, 0.5255], ["N", 0.0, 0.0, 0.5255], ["N", 0.1667, 0.3333, 0.5255], ["N", 0.3333, 0.6667, 0.5255], ["N", 0.3333, 0.1667, 0.5255], ["N", 0.5, 0.5, 0.5255], ["N", 0.6667, 0.8333, 0.5255], ["N", 0.5, 0.0, 0.5255], ["N", 0.6667, 0.3333, 0.5255], ["N", 0.8333, 0.6667, 0.5255], ["N", 0.8333, 0.1667, 0.5255], ["Ga", 0.0, 0.5, 0.4841], ["Ga", 0.1667, 0.8333, 0.4841], ["Ga", 0.0, 0.0, 0.4841], ["Ga", 0.1667, 0.3333, 0.4841], ["Ga", 0.3333, 0.6667, 0.4841], ["Ga", 0.3333, 0.1667, 0.4841], ["Ga", 0.5, 0.5, 0.4841], ["Ga", 0.6667, 0.8333, 0.4841], ["Ga", 0.5, 0.0, 0.4841], ["Ga", 0.6667, 0.3333, 0.4841], ["Ga", 0.8333, 0.6667, 0.4841], ["Ga", 0.8333, 0.1667, 0.4841], ["N", 0.1667, 0.6667, 0.4705], ["N", 0.3333, 1.0, 0.4705], ["N", 0.1667, 0.1667, 0.4705], ["N", 0.3333, 0.5, 0.4705], ["N", 0.5, 0.8333, 0.4705], ["N", 0.5, 0.3333, 0.4705], ["N", 0.6667, 0.6667, 0.4705], ["N", 0.8333, 1.0, 0.4705], ["N", 0.6667, 0.1667, 0.4705], ["N", 0.8333, 0.5, 0.4705], ["N", 0.0, 0.8333, 0.4705], ["N", 1.0, 0.3333, 0.4705], ["Ga", 0.1667, 0.6667, 0.4291], ["Ga", 0.3333, 1.0, 0.4291], ["Ga", 0.1667, 0.1667, 0.4291], ["Ga", 0.3333, 0.5, 0.4291], ["Ga", 0.5, 0.8333, 0.4291], ["Ga", 0.5, 0.3333, 0.4291], ["Ga", 0.6667, 0.6667, 0.4291], ["Ga", 0.8333, 1.0, 0.4291], ["Ga", 0.6667, 0.1667, 0.4291], ["Ga", 0.8333, 0.5, 0.4291], ["Ga", 0.0, 0.8333, 0.4291], ["Ga", 1.0, 0.3333, 0.4291], ["N", 0.0, 0.5, 0.4155], ["N", 0.1667, 0.8333, 0.4155], ["N", 0.0, 0.0, 0.4155], ["N", 0.1667, 0.3333, 0.4155], ["N", 0.3333, 0.6667, 0.4155], ["N", 0.3333, 0.1667, 0.4155], ["N", 0.5, 0.5, 0.4155], ["N", 0.6667, 0.8333, 0.4155], ["N", 0.5, 0.0, 0.4155], ["N", 0.6667, 0.3333, 0.4155], ["N", 0.8333, 0.6667, 0.4155], ["N", 0.8333, 0.1667, 0.4155], ["Ga", 0.0, 0.5, 0.3741], ["Ga", 0.1667, 0.8333, 0.3741], ["Ga", 0.0, 0.0, 0.3741], ["Ga", 0.1667, 0.3333, 0.3741], ["Ga", 0.3333, 0.6667, 0.3741], ["Ga", 0.3333, 0.1667, 0.3741], ["Ga", 0.5, 0.5, 0.3741], ["Ga", 0.6667, 0.8333, 0.3741], ["Ga", 0.5, 0.0, 0.3741], ["Ga", 0.6667, 0.3333, 0.3741], ["Ga", 0.8333, 0.6667, 0.3741], ["Ga", 0.8333, 0.1667, 0.3741], ["N", 0.1667, 0.6667, 0.3605], ["N", 0.3333, 1.0, 0.3605], ["N", 0.1667, 0.1667, 0.3605], ["N", 0.3333, 0.5, 0.3605], ["N", 0.5, 0.8333, 0.3605], ["N", 0.5, 0.3333, 0.3605], ["N", 0.6667, 0.6667, 0.3605], ["N", 0.8333, 1.0, 0.3605], ["N", 0.6667, 0.1667, 0.3605], ["N", 0.8333, 0.5, 0.3605], ["N", 0.0, 0.8333, 0.3605], ["N", 1.0, 0.3333, 0.3605], ["H", 0.3333, 1.0, 0.3389], ["H", 0.1667, 0.1667, 0.3389], ["H", 0.3333, 0.5, 0.3389], ["H", 0.5, 0.8333, 0.3389], ["H", 0.6667, 0.6667, 0.3389], ["H", 0.6667, 0.1667, 0.3389], ["H", 0.8333, 0.5, 0.3389], ["H", 0.0, 0.8333, 0.3389], ["H", 1.0, 0.3333, 0.3389], ["Ga", 0.9985, 0.5005, 0.0024], ["Ga", 0.169, 0.8378, 0.0004], ["Ga", 0.9914, 0.9926, 0.0006], ["Ga", 0.1648, 0.3321, 0.0003], ["Ga", 0.3348, 0.6698, 0.0009], ["Ga", 0.338, 0.1761, 0.9971], ["Ga", 0.4992, 0.4954, 0.0041], ["Ga", 0.6622, 0.8319, 0.0005], ["Ga", 0.4971, 0.9995, 0.9981], ["Ga", 0.6697, 0.3371, 0.0011], ["Ga", 0.8373, 0.667, 0.0019], ["Ga", 0.8371, 0.1689, 0.0007], ["N", 0.1678, 0.6668, 0.0137], ["N", 0.3351, 0.0094, 0.0129], ["N", 0.1624, 0.163, 0.0117], ["N", 0.3331, 0.4989, 0.0127], ["N", 0.4987, 0.8344, 0.0145], ["N", 0.5038, 0.3341, 0.0151], ["N", 0.6667, 0.6654, 0.0132], ["N", 0.8278, 0.9983, 0.0142], ["N", 0.6679, 0.1674, 0.0119], ["N", 0.8333, 0.5001, 0.0161], ["N", 0.0009, 0.8338, 0.0146], ["N", 0.0017, 0.3348, 0.0146], ["Ga", 0.1669, 0.6671, 0.0551], ["Ga", 0.3342, 0.0021, 0.0541], ["Ga", 0.1666, 0.1655, 0.0541], ["Ga", 0.3326, 0.5001, 0.0553], ["Ga", 0.5, 0.8343, 0.0551], ["Ga", 0.5003, 0.3321, 0.0559], ["Ga", 0.6676, 0.6673, 0.0553], ["Ga", 0.8326, 0.9998, 0.0552], ["Ga", 0.6663, 0.1661, 0.0543], ["Ga", 0.8331, 0.4997, 0.0562], ["Ga", 0.0008, 0.8336, 0.0554], ["Ga", 1.0, 0.3334, 0.0555], ["N", 0.0, 0.5, 0.0685], ["N", 0.1667, 0.8333, 0.0685], ["N", 0.0, 0.0, 0.0685], ["N", 0.1667, 0.3333, 0.0685], ["N", 0.3333, 0.6667, 0.0685], ["N", 0.3333, 0.1667, 0.0685], ["N", 0.5, 0.5, 0.0685], ["N", 0.6667, 0.8333, 0.0685], ["N", 0.5, 0.0, 0.0685], ["N", 0.6667, 0.3333, 0.0685], ["N", 0.8333, 0.6667, 0.0685], ["N", 0.8333, 0.1667, 0.0685], ["Ga", 0.0, 0.5, 0.11], ["Ga", 0.1667, 0.8333, 0.11], ["Ga", 0.0, 0.0, 0.11], ["Ga", 0.1667, 0.3333, 0.11], ["Ga", 0.3333, 0.6667, 0.11], ["Ga", 0.3333, 0.1667, 0.11], ["Ga", 0.5, 0.5, 0.11], ["Ga", 0.6667, 0.8333, 0.11], ["Ga", 0.5, 0.0, 0.11], ["Ga", 0.6667, 0.3333, 0.11], ["Ga", 0.8333, 0.6667, 0.11], ["Ga", 0.8333, 0.1667, 0.11], ["N", 0.1667, 0.6667, 0.1235], ["N", 0.3333, 1.0, 0.1235], ["N", 0.1667, 0.1667, 0.1235], ["N", 0.3333, 0.5, 0.1235], ["N", 0.5, 0.8333, 0.1235], ["N", 0.5, 0.3333, 0.1235], ["N", 0.6667, 0.6667, 0.1235], ["N", 0.8333, 1.0, 0.1235], ["N", 0.6667, 0.1667, 0.1235], ["N", 0.8333, 0.5, 0.1235], ["N", 0.0, 0.8333, 0.1235], ["N", 1.0, 0.3333, 0.1235], ["Ga", 0.1667, 0.6667, 0.165], ["Ga", 0.3333, 1.0, 0.165], ["Ga", 0.1667, 0.1667, 0.165], ["Ga", 0.3333, 0.5, 0.165], ["Ga", 0.5, 0.8333, 0.165], ["Ga", 0.5, 0.3333, 0.165], ["Ga", 0.6667, 0.6667, 0.165], ["Ga", 0.8333, 1.0, 0.165], ["Ga", 0.6667, 0.1667, 0.165], ["Ga", 0.8333, 0.5, 0.165], ["Ga", 0.0, 0.8333, 0.165], ["Ga", 1.0, 0.3333, 0.165], ["N", 0.0, 0.5, 0.1785], ["N", 0.1667, 0.8333, 0.1785], ["N", 0.0, 0.0, 0.1785], ["N", 0.1667, 0.3333, 0.1785], ["N", 0.3333, 0.6667, 0.1785], ["N", 0.3333, 0.1667, 0.1785], ["N", 0.5, 0.5, 0.1785], ["N", 0.6667, 0.8333, 0.1785], ["N", 0.5, 0.0, 0.1785], ["N", 0.6667, 0.3333, 0.1785], ["N", 0.8333, 0.6667, 0.1785], ["N", 0.8333, 0.1667, 0.1785], ["Ga", 0.0, 0.5, 0.22], ["Ga", 0.1667, 0.8333, 0.22], ["Ga", 0.0, 0.0, 0.22], ["Ga", 0.1667, 0.3333, 0.22], ["Ga", 0.3333, 0.6667, 0.22], ["Ga", 0.3333, 0.1667, 0.22], ["Ga", 0.5, 0.5, 0.22], ["Ga", 0.6667, 0.8333, 0.22], ["Ga", 0.5, 0.0, 0.22], ["Ga", 0.6667, 0.3333, 0.22], ["Ga", 0.8333, 0.6667, 0.22], ["Ga", 0.8333, 0.1667, 0.22], ["N", 0.1667, 0.6667, 0.2335], ["N", 0.3333, 1.0, 0.2335], ["N", 0.1667, 0.1667, 0.2335], ["N", 0.3333, 0.5, 0.2335], ["N", 0.5, 0.8333, 0.2335], ["N", 0.5, 0.3333, 0.2335], ["N", 0.6667, 0.6667, 0.2335], ["N", 0.8333, 1.0, 0.2335], ["N", 0.6667, 0.1667, 0.2335], ["N", 0.8333, 0.5, 0.2335], ["N", 0.0, 0.8333, 0.2335], ["N", 1.0, 0.3333, 0.2335], ["H", 0.3333, 1.0, 0.2551], ["H", 0.1667, 0.1667, 0.2551], ["H", 0.3333, 0.5, 0.2551], ["H", 0.5, 0.8333, 0.2551], ["H", 0.6667, 0.6667, 0.2551], ["H", 0.6667, 0.1667, 0.2551], ["H", 0.8333, 0.5, 0.2551], ["H", 0.0, 0.8333, 0.2551], ["H", 1.0, 0.3333, 0.2551], ["O", 0.4749, 0.5523, 0.9414], ["O", 0.8459, 0.5154, 0.9205], ["O", 0.5025, 0.0016, 0.6341], ["O", 0.6629, 0.5171, 0.7476], ["P", 0.9177, 0.9522, 0.9339], ["O", 0.3536, 0.2534, 0.6283], ["O", 0.0363, 0.1303, 0.6765], ["O", 0.5827, 0.844, 0.8466], ["P", 0.0158, 0.2388, 0.9444], ["P", 0.652, 0.6713, 0.6444], ["P", 0.4552, 0.0977, 0.8955], ["O", 0.8822, 0.7075, 0.7743], ["O", 0.1969, 0.0301, 0.7582], ["Hf", 0.1857, 0.1229, 0.792], ["Hf", 0.2529, 0.5113, 0.7072], ["O", 0.5197, 0.8588, 0.7373], ["O", 0.8741, 0.1805, 0.7048], ["O", 0.5299, 0.2296, 0.9141], ["O", 0.0111, 0.8338, 0.6697], ["O", 0.8779, 0.214, 0.7584], ["O", 0.9463, 0.5983, 0.6849], ["O", 0.9039, 0.9182, 0.9657], ["O", 0.7927, 0.4408, 0.8204], ["O", 0.6896, 0.7484, 0.8862], ["Hf", 0.3685, 0.8338, 0.6611], ["O", 0.1478, 0.6918, 0.9126], ["O", 0.3781, 0.2719, 0.9636], ["O", 0.8521, 0.6406, 0.9639], ["O", 0.6892, 0.3826, 0.9621], ["O", 0.8213, 0.6242, 0.872], ["O", 0.5762, 0.49, 0.8916], ["O", 0.4616, 0.6191, 0.7314], ["P", 0.7296, 0.6561, 0.7601], ["O", 0.5205, 0.5424, 0.6325], ["O", 0.2652, 0.6461, 0.7429], ["O", 0.8235, 0.35, 0.6757], ["O", 0.9413, 0.447, 0.8619], ["O", 0.3487, 0.6727, 0.9606], ["O", 0.3232, 0.9893, 0.9114], ["Hf", 0.6517, 0.9178, 0.8848], ["O", 0.2003, 0.7911, 0.6878], ["O", 0.6608, 0.8077, 0.6323], ["Hf", 0.9912, 0.7072, 0.9014], ["Hf", 0.1918, 0.3898, 0.8176], ["O", 0.0175, 0.7885, 0.7211], ["O", 0.1447, 0.3403, 0.9612], ["O", 0.0602, 0.0301, 0.8687], ["P", 0.9444, 0.4865, 0.8296], ["O", 0.8099, 0.0999, 0.8723], ["O", 0.1002, 0.3476, 0.7286], ["O", 0.6136, 0.7852, 0.963], ["P", 0.0504, 0.754, 0.6928], ["O", 0.7576, 0.7868, 0.7429], ["O", 0.4841, 0.7747, 0.918], ["Hf", 0.5349, 0.7002, 0.8179], ["O", 0.9504, 0.4751, 0.9643], ["O", 0.0522, 0.9985, 0.6307], ["O", 0.9927, 0.0885, 0.7341], ["Hf", 0.592, 0.8039, 0.7019], ["O", 0.6627, 0.2772, 0.631], ["Hf", 0.9592, 0.2854, 0.8765], ["P", 0.6776, 0.6152, 0.8744], ["O", 0.2994, 0.2863, 0.9015], ["O", 0.182, 0.0047, 0.8287], ["O", 0.9197, 0.8323, 0.8343], ["O", 0.6376, 0.6042, 0.8419], ["O", 0.6397, 0.6742, 0.6763], ["O", 0.3949, 0.699, 0.6854], ["P", 0.8358, 0.5018, 0.9523], ["O", 0.0025, 0.3096, 0.918], ["O", 0.9886, 0.997, 0.7886], ["O", 0.8828, 0.1753, 0.9622], ["O", 0.1384, 0.3244, 0.6323], ["O", 0.236, 0.0622, 0.6683], ["O", 0.7951, 0.953, 0.9206], ["P", 0.9604, 0.4778, 0.6682], ["O", 0.7966, 0.9379, 0.6898], ["O", 0.7834, 0.6661, 0.6339], ["O", 0.8223, 0.1182, 0.6536], ["O", 0.405, 0.137, 0.8685], ["Hf", 0.8223, 0.6418, 0.8163], ["O", 0.4713, 0.968, 0.9611], ["P", 0.4204, 0.7132, 0.7497], ["O", 0.5462, 0.031, 0.8903], ["Hf", 0.6641, 0.1542, 0.6598], ["O", 0.5589, 0.9646, 0.6832], ["O", 0.178, 0.294, 0.7827], ["O", 0.0419, 0.1156, 0.9342], ["Hf", 0.2307, 0.2574, 0.6578], ["O", 0.0133, 0.6446, 0.8248], ["Hf", 0.2563, 0.1958, 0.864], ["P", 0.486, 0.6951, 0.9447], ["O", 0.1916, 0.8706, 0.6334], ["O", 0.1203, 0.2993, 0.8573], ["Hf", 0.3101, 0.8369, 0.9367], ["O", 0.2996, 0.2796, 0.8264], ["O", 0.1723, 0.8279, 0.9628], ["O", 0.3533, 0.5625, 0.8297], ["O", 0.3137, 0.3977, 0.6873], ["Hf", 0.457, 0.3598, 0.9261], ["P", 0.8866, 0.0884, 0.6806], ["P", 0.9633, 0.2122, 0.7351], ["O", 0.3243, 0.7034, 0.6312], ["Hf", 0.9914, 0.9234, 0.7506], ["O", 0.0191, 0.4183, 0.8152], ["P", 0.1286, 0.9483, 0.65], ["P", 0.0603, 0.9169, 0.8491], ["O", 0.6625, 0.6557, 0.791], ["O", 0.9706, 0.8651, 0.9192], ["O", 0.0953, 0.8262, 0.8678], ["O", 0.0911, 0.4871, 0.6808], ["O", 0.4492, 0.7183, 0.7815], ["O", 0.9792, 0.5147, 0.6365]]}, "structure_after_r2scan": {"lattice_angstrom": [[9.567, 5.524, 0.0], [-9.567, 5.524, 0.0], [0.0, 0.0, 47.231]], "sites_fractional": [["Ga", 0.998, 0.5039, 0.5966], ["Ga", 0.1698, 0.8365, 0.5931], ["Ga", 0.0068, 0.0021, 0.5925], ["Ga", 0.1667, 0.3342, 0.5948], ["Ga", 0.3334, 0.6691, 0.5941], ["Ga", 0.3376, 0.1775, 0.5941], ["Ga", 0.4988, 0.4991, 0.5939], ["Ga", 0.6632, 0.8312, 0.5931], ["Ga", 0.4998, 0.0021, 0.5945], ["Ga", 0.6655, 0.3306, 0.5943], ["Ga", 0.8254, 0.6654, 0.5945], ["Ga", 0.8345, 0.169, 0.5887], ["N", 0.1626, 0.6665, 0.5808], ["N", 0.3349, 0.0059, 0.5807], ["N", 0.1665, 0.1692, 0.5792], ["N", 0.3326, 0.5016, 0.5809], ["N", 0.501, 0.8368, 0.58], ["N", 0.5068, 0.3389, 0.5794], ["N", 0.6647, 0.6677, 0.5788], ["N", 0.8361, 0.0007, 0.5817], ["N", 0.6666, 0.1639, 0.5791], ["N", 0.8326, 0.5017, 0.5818], ["N", 0.9977, 0.8299, 0.581], ["N", 0.9992, 0.339, 0.5812], ["Ga", 0.1658, 0.6663, 0.5395], ["Ga", 0.334, 0.0016, 0.5394], ["Ga", 0.1675, 0.1677, 0.5388], ["Ga", 0.3338, 0.5005, 0.5396], ["Ga", 0.4999, 0.8339, 0.5392], ["Ga", 0.5012, 0.3345, 0.5389], ["Ga", 0.6662, 0.666, 0.5386], ["Ga", 0.8335, 0.9988, 0.5388], ["Ga", 0.6651, 0.1661, 0.5383], ["Ga", 0.8333, 0.5003, 0.5401], ["Ga", 0.9993, 0.8318, 0.5393], ["Ga", 0.0016, 0.3361, 0.5391], ["N", 0.0, 0.5, 0.5255], ["N", 0.1667, 0.8333, 0.5255], ["N", 0.0, 0.0, 0.5255], ["N", 0.1667, 0.3333, 0.5255], ["N", 0.3333, 0.6667, 0.5255], ["N", 0.3333, 0.1667, 0.5255], ["N", 0.5, 0.5, 0.5255], ["N", 0.6667, 0.8333, 0.5255], ["N", 0.5, 0.0, 0.5255], ["N", 0.6667, 0.3333, 0.5255], ["N", 0.8333, 0.6667, 0.5255], ["N", 0.8333, 0.1667, 0.5255], ["Ga", 0.0, 0.5, 0.4841], ["Ga", 0.1667, 0.8333, 0.4841], ["Ga", 0.0, 0.0, 0.4841], ["Ga", 0.1667, 0.3333, 0.4841], ["Ga", 0.3333, 0.6667, 0.4841], ["Ga", 0.3333, 0.1667, 0.4841], ["Ga", 0.5, 0.5, 0.4841], ["Ga", 0.6667, 0.8333, 0.4841], ["Ga", 0.5, 0.0, 0.4841], ["Ga", 0.6667, 0.3333, 0.4841], ["Ga", 0.8333, 0.6667, 0.4841], ["Ga", 0.8333, 0.1667, 0.4841], ["N", 0.1667, 0.6667, 0.4705], ["N", 0.3333, 1.0, 0.4705], ["N", 0.1667, 0.1667, 0.4705], ["N", 0.3333, 0.5, 0.4705], ["N", 0.5, 0.8333, 0.4705], ["N", 0.5, 0.3333, 0.4705], ["N", 0.6667, 0.6667, 0.4705], ["N", 0.8333, 1.0, 0.4705], ["N", 0.6667, 0.1667, 0.4705], ["N", 0.8333, 0.5, 0.4705], ["N", 0.0, 0.8333, 0.4705], ["N", 1.0, 0.3333, 0.4705], ["Ga", 0.1667, 0.6667, 0.4291], ["Ga", 0.3333, 1.0, 0.4291], ["Ga", 0.1667, 0.1667, 0.4291], ["Ga", 0.3333, 0.5, 0.4291], ["Ga", 0.5, 0.8333, 0.4291], ["Ga", 0.5, 0.3333, 0.4291], ["Ga", 0.6667, 0.6667, 0.4291], ["Ga", 0.8333, 1.0, 0.4291], ["Ga", 0.6667, 0.1667, 0.4291], ["Ga", 0.8333, 0.5, 0.4291], ["Ga", 0.0, 0.8333, 0.4291], ["Ga", 1.0, 0.3333, 0.4291], ["N", 0.0, 0.5, 0.4155], ["N", 0.1667, 0.8333, 0.4155], ["N", 0.0, 0.0, 0.4155], ["N", 0.1667, 0.3333, 0.4155], ["N", 0.3333, 0.6667, 0.4155], ["N", 0.3333, 0.1667, 0.4155], ["N", 0.5, 0.5, 0.4155], ["N", 0.6667, 0.8333, 0.4155], ["N", 0.5, 0.0, 0.4155], ["N", 0.6667, 0.3333, 0.4155], ["N", 0.8333, 0.6667, 0.4155], ["N", 0.8333, 0.1667, 0.4155], ["Ga", 0.0, 0.5, 0.3741], ["Ga", 0.1667, 0.8333, 0.3741], ["Ga", 0.0, 0.0, 0.3741], ["Ga", 0.1667, 0.3333, 0.3741], ["Ga", 0.3333, 0.6667, 0.3741], ["Ga", 0.3333, 0.1667, 0.3741], ["Ga", 0.5, 0.5, 0.3741], ["Ga", 0.6667, 0.8333, 0.3741], ["Ga", 0.5, 0.0, 0.3741], ["Ga", 0.6667, 0.3333, 0.3741], ["Ga", 0.8333, 0.6667, 0.3741], ["Ga", 0.8333, 0.1667, 0.3741], ["N", 0.1667, 0.6667, 0.3605], ["N", 0.3333, 1.0, 0.3605], ["N", 0.1667, 0.1667, 0.3605], ["N", 0.3333, 0.5, 0.3605], ["N", 0.5, 0.8333, 0.3605], ["N", 0.5, 0.3333, 0.3605], ["N", 0.6667, 0.6667, 0.3605], ["N", 0.8333, 1.0, 0.3605], ["N", 0.6667, 0.1667, 0.3605], ["N", 0.8333, 0.5, 0.3605], ["N", 0.0, 0.8333, 0.3605], ["N", 1.0, 0.3333, 0.3605], ["H", 0.3333, 1.0, 0.3389], ["H", 0.1667, 0.1667, 0.3389], ["H", 0.3333, 0.5, 0.3389], ["H", 0.5, 0.8333, 0.3389], ["H", 0.6667, 0.6667, 0.3389], ["H", 0.6667, 0.1667, 0.3389], ["H", 0.8333, 0.5, 0.3389], ["H", 0.0, 0.8333, 0.3389], ["H", 1.0, 0.3333, 0.3389], ["Ga", 0.9971, 0.4978, 0.0026], ["Ga", 0.169, 0.834, 0.0007], ["Ga", 0.9934, 0.9906, 0.0009], ["Ga", 0.1659, 0.3306, 0.0003], ["Ga", 0.3343, 0.6661, 0.0017], ["Ga", 0.3371, 0.1697, 0.9976], ["Ga", 0.5004, 0.5006, 0.9983], ["Ga", 0.6639, 0.8309, 0.0019], ["Ga", 0.4979, 0.9961, 0.9979], ["Ga", 0.6664, 0.335, 0.0004], ["Ga", 0.8366, 0.6665, 0.002], ["Ga", 0.8384, 0.1666, 1.0], ["N", 0.167, 0.6633, 0.014], ["N", 0.3359, 0.0046, 0.0131], ["N", 0.1636, 0.1613, 0.0119], ["N", 0.3336, 0.4966, 0.013], ["N", 0.4985, 0.8323, 0.0149], ["N", 0.502, 0.3376, 0.0133], ["N", 0.6669, 0.6638, 0.0135], ["N", 0.8303, 0.9977, 0.0141], ["N", 0.6688, 0.1667, 0.0112], ["N", 0.8312, 0.4974, 0.0158], ["N", 0.0021, 0.8312, 0.0148], ["N", 0.0018, 0.3326, 0.0143], ["Ga", 0.1669, 0.6665, 0.0552], ["Ga", 0.3343, 0.0014, 0.0542], ["Ga", 0.1668, 0.1655, 0.0541], ["Ga", 0.3338, 0.4994, 0.0548], ["Ga", 0.4998, 0.834, 0.0554], ["Ga", 0.5003, 0.3342, 0.0546], ["Ga", 0.6663, 0.6655, 0.0549], ["Ga", 0.8328, 0.9998, 0.0552], ["Ga", 0.6666, 0.1662, 0.0539], ["Ga", 0.8325, 0.4994, 0.056], ["Ga", 0.0006, 0.833, 0.0555], ["Ga", 0.0002, 0.3331, 0.0553], ["N", 0.0, 0.5, 0.0685], ["N", 0.1667, 0.8333, 0.0685], ["N", 0.0, 0.0, 0.0685], ["N", 0.1667, 0.3333, 0.0685], ["N", 0.3333, 0.6667, 0.0685], ["N", 0.3333, 0.1667, 0.0685], ["N", 0.5, 0.5, 0.0685], ["N", 0.6667, 0.8333, 0.0685], ["N", 0.5, 0.0, 0.0685], ["N", 0.6667, 0.3333, 0.0685], ["N", 0.8333, 0.6667, 0.0685], ["N", 0.8333, 0.1667, 0.0685], ["Ga", 0.0, 0.5, 0.11], ["Ga", 0.1667, 0.8333, 0.11], ["Ga", 0.0, 0.0, 0.11], ["Ga", 0.1667, 0.3333, 0.11], ["Ga", 0.3333, 0.6667, 0.11], ["Ga", 0.3333, 0.1667, 0.11], ["Ga", 0.5, 0.5, 0.11], ["Ga", 0.6667, 0.8333, 0.11], ["Ga", 0.5, 0.0, 0.11], ["Ga", 0.6667, 0.3333, 0.11], ["Ga", 0.8333, 0.6667, 0.11], ["Ga", 0.8333, 0.1667, 0.11], ["N", 0.1667, 0.6667, 0.1235], ["N", 0.3333, 1.0, 0.1235], ["N", 0.1667, 0.1667, 0.1235], ["N", 0.3333, 0.5, 0.1235], ["N", 0.5, 0.8333, 0.1235], ["N", 0.5, 0.3333, 0.1235], ["N", 0.6667, 0.6667, 0.1235], ["N", 0.8333, 1.0, 0.1235], ["N", 0.6667, 0.1667, 0.1235], ["N", 0.8333, 0.5, 0.1235], ["N", 0.0, 0.8333, 0.1235], ["N", 1.0, 0.3333, 0.1235], ["Ga", 0.1667, 0.6667, 0.165], ["Ga", 0.3333, 1.0, 0.165], ["Ga", 0.1667, 0.1667, 0.165], ["Ga", 0.3333, 0.5, 0.165], ["Ga", 0.5, 0.8333, 0.165], ["Ga", 0.5, 0.3333, 0.165], ["Ga", 0.6667, 0.6667, 0.165], ["Ga", 0.8333, 1.0, 0.165], ["Ga", 0.6667, 0.1667, 0.165], ["Ga", 0.8333, 0.5, 0.165], ["Ga", 0.0, 0.8333, 0.165], ["Ga", 1.0, 0.3333, 0.165], ["N", 0.0, 0.5, 0.1785], ["N", 0.1667, 0.8333, 0.1785], ["N", 0.0, 0.0, 0.1785], ["N", 0.1667, 0.3333, 0.1785], ["N", 0.3333, 0.6667, 0.1785], ["N", 0.3333, 0.1667, 0.1785], ["N", 0.5, 0.5, 0.1785], ["N", 0.6667, 0.8333, 0.1785], ["N", 0.5, 0.0, 0.1785], ["N", 0.6667, 0.3333, 0.1785], ["N", 0.8333, 0.6667, 0.1785], ["N", 0.8333, 0.1667, 0.1785], ["Ga", 0.0, 0.5, 0.22], ["Ga", 0.1667, 0.8333, 0.22], ["Ga", 0.0, 0.0, 0.22], ["Ga", 0.1667, 0.3333, 0.22], ["Ga", 0.3333, 0.6667, 0.22], ["Ga", 0.3333, 0.1667, 0.22], ["Ga", 0.5, 0.5, 0.22], ["Ga", 0.6667, 0.8333, 0.22], ["Ga", 0.5, 0.0, 0.22], ["Ga", 0.6667, 0.3333, 0.22], ["Ga", 0.8333, 0.6667, 0.22], ["Ga", 0.8333, 0.1667, 0.22], ["N", 0.1667, 0.6667, 0.2335], ["N", 0.3333, 1.0, 0.2335], ["N", 0.1667, 0.1667, 0.2335], ["N", 0.3333, 0.5, 0.2335], ["N", 0.5, 0.8333, 0.2335], ["N", 0.5, 0.3333, 0.2335], ["N", 0.6667, 0.6667, 0.2335], ["N", 0.8333, 1.0, 0.2335], ["N", 0.6667, 0.1667, 0.2335], ["N", 0.8333, 0.5, 0.2335], ["N", 0.0, 0.8333, 0.2335], ["N", 1.0, 0.3333, 0.2335], ["H", 0.3333, 1.0, 0.2551], ["H", 0.1667, 0.1667, 0.2551], ["H", 0.3333, 0.5, 0.2551], ["H", 0.5, 0.8333, 0.2551], ["H", 0.6667, 0.6667, 0.2551], ["H", 0.6667, 0.1667, 0.2551], ["H", 0.8333, 0.5, 0.2551], ["H", 0.0, 0.8333, 0.2551], ["H", 1.0, 0.3333, 0.2551], ["O", 0.49, 0.5336, 0.9563], ["O", 0.852, 0.514, 0.9206], ["O", 0.5068, 0.0097, 0.6335], ["O", 0.6164, 0.4828, 0.7505], ["P", 0.9301, 0.9388, 0.9336], ["O", 0.3543, 0.2481, 0.6289], ["O", 0.0394, 0.1381, 0.6778], ["O", 0.5808, 0.8105, 0.8483], ["P", 0.0209, 0.2254, 0.9439], ["P", 0.6542, 0.6727, 0.644], ["P", 0.4495, 0.0613, 0.896], ["O", 0.8487, 0.5949, 0.7788], ["O", 0.1954, 0.0381, 0.7529], ["Hf", 0.1919, 0.0987, 0.7909], ["Hf", 0.2613, 0.5173, 0.7076], ["O", 0.5407, 0.8615, 0.7374], ["O", 0.8738, 0.1899, 0.7044], ["O", 0.5462, 0.1998, 0.9116], ["O", 0.0088, 0.8326, 0.6686], ["O", 0.8789, 0.2519, 0.7567], ["O", 0.9492, 0.6003, 0.6847], ["O", 0.9226, 0.9111, 0.9656], ["O", 0.7717, 0.3838, 0.8304], ["O", 0.7191, 0.7426, 0.885], ["Hf", 0.3677, 0.8418, 0.66], ["O", 0.1593, 0.6795, 0.9129], ["O", 0.3771, 0.2282, 0.9614], ["O", 0.8486, 0.6348, 0.964], ["O", 0.6836, 0.3782, 0.9603], ["O", 0.8253, 0.5999, 0.8711], ["O", 0.5977, 0.4921, 0.8994], ["O", 0.4762, 0.6242, 0.7282], ["P", 0.7252, 0.6069, 0.7649], ["O", 0.522, 0.544, 0.632], ["O", 0.2865, 0.6511, 0.7444], ["O", 0.833, 0.3559, 0.6743], ["O", 0.9403, 0.4297, 0.8712], ["O", 0.3575, 0.6655, 0.9614], ["O", 0.3143, 0.9786, 0.9135], ["Hf", 0.6516, 0.8862, 0.8864], ["O", 0.2006, 0.7954, 0.6872], ["O", 0.6618, 0.809, 0.632], ["Hf", 0.0048, 0.6934, 0.9], ["Hf", 0.1851, 0.3485, 0.8221], ["O", 0.0174, 0.7921, 0.7202], ["O", 0.1502, 0.3268, 0.9607], ["O", 0.0664, 0.9904, 0.8638], ["P", 0.9248, 0.4342, 0.8383], ["O", 0.7993, 0.0738, 0.8739], ["O", 0.1059, 0.3496, 0.728], ["O", 0.6238, 0.791, 0.9641], ["P", 0.0507, 0.7567, 0.6922], ["O", 0.7877, 0.7509, 0.7504], ["O", 0.4973, 0.7171, 0.9182], ["Hf", 0.5327, 0.6698, 0.8192], ["O", 0.9437, 0.4653, 0.9648], ["O", 0.0521, 0.0039, 0.6309], ["O", 0.9683, 0.0922, 0.7375], ["Hf", 0.5896, 0.8086, 0.6992], ["O", 0.6741, 0.2838, 0.6303], ["Hf", 0.9596, 0.2548, 0.8762], ["P", 0.6858, 0.5973, 0.877], ["O", 0.3291, 0.2642, 0.9011], ["O", 0.1925, 0.9644, 0.8238], ["O", 0.9326, 0.79, 0.83], ["O", 0.6209, 0.5636, 0.8463], ["O", 0.6441, 0.6777, 0.6757], ["O", 0.3924, 0.7042, 0.6841], ["P", 0.8353, 0.4988, 0.9522], ["O", 0.0044, 0.2941, 0.9177], ["O", 0.9952, 0.9663, 0.7877], ["O", 0.8889, 0.1608, 0.9621], ["O", 0.1438, 0.3261, 0.6322], ["O", 0.2315, 0.0623, 0.6693], ["O", 0.8023, 0.9324, 0.9213], ["P", 0.9699, 0.4847, 0.6676], ["O", 0.8006, 0.9445, 0.6908], ["O", 0.7847, 0.6673, 0.6331], ["O", 0.8244, 0.1198, 0.6536], ["O", 0.406, 0.0951, 0.8676], ["Hf", 0.8085, 0.5866, 0.8207], ["O", 0.4773, 0.9603, 0.9609], ["P", 0.4429, 0.7142, 0.7498], ["O", 0.5159, 0.9673, 0.8946], ["Hf", 0.6694, 0.1625, 0.6599], ["O", 0.5599, 0.9699, 0.682], ["O", 0.1571, 0.2585, 0.7864], ["O", 0.0487, 0.1044, 0.9324], ["Hf", 0.2342, 0.2601, 0.6583], ["O", 0.0029, 0.5801, 0.8261], ["Hf", 0.2601, 0.1622, 0.8653], ["P", 0.4969, 0.6772, 0.9488], ["O", 0.1944, 0.8792, 0.633], ["O", 0.1296, 0.2598, 0.8627], ["Hf", 0.3139, 0.826, 0.9378], ["O", 0.3016, 0.2486, 0.8277], ["O", 0.1746, 0.8122, 0.9633], ["O", 0.3417, 0.5339, 0.8262], ["O", 0.3204, 0.4069, 0.6863], ["Hf", 0.4795, 0.3265, 0.9275], ["P", 0.8889, 0.0954, 0.6813], ["P", 0.9602, 0.2284, 0.7355], ["O", 0.325, 0.713, 0.6301], ["Hf", 0.9875, 0.9304, 0.7474], ["O", 0.9827, 0.3344, 0.83], ["P", 0.1274, 0.9518, 0.6501], ["P", 0.073, 0.8796, 0.8445], ["O", 0.6668, 0.6265, 0.796], ["O", 0.9849, 0.8538, 0.9184], ["O", 0.107, 0.7913, 0.8644], ["O", 0.0998, 0.4942, 0.6804], ["O", 0.481, 0.7136, 0.7807], ["O", 0.9901, 0.5247, 0.6362]]}, "definitions": "The barrier for holes is the channel's valence edge less the insulator's, and that for electrons is the insulator's conduction edge less the channel's. By our own rule, the glass's valence edge passes over one filled level for every 20 anions, which in oxides usually puts it 0.2 to 0.7 eV under the highest, and with nitrogen can put it further. Its conduction edge passes over up to as many empty levels that are spread over fewer than ten atoms.", "run_times": ["r²SCAN and HSE06 on the channel's crystal (4 atoms): 11 s on 16 vCPUs (Intel Xeon).", "melt, quench and vibrations of the glass with PET-MAD, 6 runs (104 atoms): 1,494 to 1,848 s each on 4 vCPUs (AMD EPYC).", "r²SCAN relaxation of the glass in the DFT code, 6 runs (104 atoms): 165 to 645 s each on 16 vCPUs (AMD EPYC, Intel Xeon).", "levels of the glass in the DFT code, once with HSE06 and twice with dielectric-dependent PBE0, 6 runs (104 atoms): 415 to 674 s each on 16 vCPUs (AMD EPYC, Intel Xeon).", "melt and quench of the insulator on the channel with PET-MAD, 10 runs (281 atoms): 1,276 to 2,698 s each on 16 vCPUs (AMD EPYC).", "r²SCAN relaxation of the stack in the DFT code, 10 runs (371 atoms): 486 to 1,045 s each on 16 vCPUs (AMD EPYC, Intel Xeon)."]}